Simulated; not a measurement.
{"film": "amorphous In–Ga–Zn oxide (In:Ga:Zn = 2:3:1)", "defect": "one N in place of an O", "method": "Plane-wave PAW DFT in our DFT code, at the one k-point (¼, ¼, ¼) and at the film's own fixed lattice. r²SCAN found the structures, with the middle of a smooth cutoff at 330 eV in the searches and then at 540 eV. HSE06, DD-PBE0 and HISS are single points at those structures, at 510 eV. DD-PBE0 has 1/ε∞ = 0.282 of exact exchange, by the film's calculated ε∞, and HISS is a double range-separated hybrid. An even number of electrons was relaxed without spin, and then tested for a lower magnetic state in r²SCAN, but not in the hybrids. \"HSE06, relaxed\" is no single point, but has each structure converged again in HSE06. At each charge DFT relaxed starting structures about the site. Where a first round of those gave a form of the wanted sort, with an even number of electrons, a learned potential proposed more. The lowest form of that sort was taken, which needn't be the lowest in the cell. Where hops were searched, it then settled, step by step, into any lower minimum that it reaches with its charge kept, either over less than 0.2 eV or, if that minimum is no hop away, by a way no higher than its lowest hop. The film wasn't annealed about it. At −1 it's the ion N³⁻ at the chosen O's site, or within 2.5 Å of it. At 0 that N has one hole, and at +1 it's bonded to a neighbouring O, wherever the two then lie. A lone N with two holes, or one that is bonded to several O, wasn't searched. A single hole counts as trapped if two atoms have at least 0.45 of its spin in r²SCAN, by Hirshfeld's moments. r²SCAN tends to spread a hole, and to distort the film too little about it. It may find none where a hybrid would, and the hybrids' single points may bind one too weakly. That, or a missed form, would make the correlation energy U too low. A formation energy has the Fermi level at the same method's conduction edge, counts N from ½N₂ and O from ½O₂ at rest, and has Kumagai and Oba's correction for a charge's images. A level (q/q′) is the Fermi level at which those charges' lowest forms tie. Unless they say otherwise, levels are counted from the same method's conduction edge in the perfect cell, with its atoms at rest, so a positive one is in the band. The valence edge is that cell's highest filled level, and a level under it means that the holes would rather be in the band. Two charges' forms may lie at different places, and what is calculated from both then includes the energy of that move. A site that has no such form, as one that traps nothing, has no value. Two sites that lead to one form count once. Each quantity is over the sites that have it in all the methods shown, if there are at least four, and a method that lacks over a fifth of its sites isn't shown. Any groups are by the metals about the defect's anion, or for a level or a filling about the O that was taken out.", "film's_making": "The film is modelled by 8 cubic, periodic and stoichiometric cells of 174 atoms, with no surface and no hydrogen of their own. A learned potential cooled each from a melt, at 10 K/ps from 1,900 to 700 K, at no pressure. r²SCAN relaxed the cells to zero pressure, though a cube keeps a shear stress of about 1 GPa, and aged them: it put a vacancy (neutral, and +2) or a proton at each O, or a hydride beside each metal atom, relaxed, undid that and relaxed again, and kept any form that was over 0.04 eV lower with no O–O or metal–metal bond. A wider search can still find lower ones. A sputtered or ALD film isn't made so, and its structure may differ.", "known_errors": {"levels": "At 30 sites of ten such defects in three compositions, r²SCAN's search was repeated with up to twice the starts and other random shakes. Of their 55 forms, 51 kept their energy within 0.05 eV. The other four differed by 0.3 to 0.5 eV (20 to 35% of r²SCAN's mean gap), two each way, so a search can miss a lower form. In cells four times as large, relaxed again in r²SCAN at the lower cutoff and with no new search, 55 formation energies moved by 0.13 eV, and 39 levels by 0.12 (root mean squares; both about 9% of that gap). Those of charged added O, of two holes and of two trapped electrons moved by up to 0.5. At the same structures, 16 r²SCAN levels differed in VASP by 0.04 eV, and 47 formation energies by 0.08 (root mean squares; 3 and 6% of that gap). From each method's conduction edge, 27 two-electron levels of added O, and of N, F or Cl in an O's place, lay on average 0.60 eV higher in r²SCAN than in the RPA with G₀W₀'s edge, and 0.42 higher in HSE06 (20 and 14% of G₀W₀'s gap). DD-PBE0's and HISS's differed from the RPA's by 2 and 4% of it (root mean squares)."}, "lab_check": {"levels": "No energy or level of this defect in an amorphous film was compared with a measurement, so those and their trends with composition are unchecked. In crystals, the enthalpies of making Zn₃N₂, GaN and InN from their metals' oxides and N₂, with O₂ given off, were compared with measured ones, at 298 K and with r²SCAN's harmonic modes. HSE06's were 8% too low (0.39 eV for each N; a root mean square), which misses our bar of 0.2 eV, DD-PBE0's 8%, r²SCAN's 6% and HISS's 3%. HSE06's changes between metals were off by 22% of the measured changes, within our bar of 50%. In crystalline ZnO, the (0/−1) level's depth under the conduction edge was compared with a measured optical threshold. HSE06's was 45% too shallow (0.95 eV), which misses our bar of 0.3 eV, r²SCAN's 72%, DD-PBE0's 30% and HISS's 27%, though a threshold can overstate a level's depth. There HSE06 puts most of the neutral form's hole on N, as is observed. The level's change between oxides is unchecked. HSE06's gap of amorphous InGaZnO₄ is 21% under measured ones, and DD-PBE0's and HISS's are 8 to 9% over."}, "density_g/cm³": 5.81, "sites": "16 in 8 cells, each an O that was chosen at random, apart from its cell's others", "of_which_are_in_a_lower_form_of_their_cell,_to_which_the_defect_led,_and_needn't_be_typical": 2, "mean_gap_eV": {"r²SCAN": 1.53, "HSE06": 2.65, "DD-PBE0": 3.67, "HISS": 3.6, "HSE06, relaxed": 2.71}, "sites_with_a_form_from_r²SCAN's_search,_by_charge": {"+1": 16, "0": 16, "−1": 16}, "sites_with_both_even_charges,_by_the_stablest_at_the_conduction_edge": {"r²SCAN": {"−1": 16}, "HSE06": {"−1": 16}, "DD-PBE0": {"−1": 16}, "HISS": {"−1": 16}, "HSE06, relaxed": {"−1": 15}}, "the level (+1/−1) from the conduction edge, in eV": {"sites": 15, "mean": {"r²SCAN": -0.8, "HSE06": -0.99, "DD-PBE0": -1.43, "HISS": -1.42, "HSE06, relaxed": -1.03}, "standard_deviation": {"r²SCAN": 0.27, "HSE06": 0.28, "DD-PBE0": 0.29, "HISS": 0.34, "HSE06, relaxed": 0.28}, "least": {"r²SCAN": -1.23, "HSE06": -1.38, "DD-PBE0": -1.82, "HISS": -1.88, "HSE06, relaxed": -1.42}, "most": {"r²SCAN": -0.4, "HSE06": -0.51, "DD-PBE0": -0.94, "HISS": -0.87, "HSE06, relaxed": -0.56}, "HSE06's_mean_by_the_metals": {"In2Ga2": "-1.00 at 3 sites", "InGa2": "-1.06 at 6 sites"}}, "the level (+1/0) from the conduction edge, in eV": {"sites": 16, "mean": {"r²SCAN": -0.76, "HSE06": -0.82, "DD-PBE0": -1.29, "HISS": -1.39, "HSE06, relaxed": -0.86}, "standard_deviation": {"r²SCAN": 0.53, "HSE06": 0.58, "DD-PBE0": 0.6, "HISS": 0.67, "HSE06, relaxed": 0.58}, "least": {"r²SCAN": -1.77, "HSE06": -1.84, "DD-PBE0": -2.32, "HISS": -2.49, "HSE06, relaxed": -1.85}, "most": {"r²SCAN": 0.25, "HSE06": 0.43, "DD-PBE0": 0.01, "HISS": 0.07, "HSE06, relaxed": 0.37}, "HSE06's_mean_by_the_metals": {"In2Ga2": "-0.78 at 4 sites", "InGa2": "-1.03 at 6 sites"}}, "the level (0/−1) from the conduction edge, in eV": {"sites": 15, "mean": {"r²SCAN": -0.84, "HSE06": -1.17, "DD-PBE0": -1.58, "HISS": -1.47, "HSE06, relaxed": -1.21}, "standard_deviation": {"r²SCAN": 0.21, "HSE06": 0.23, "DD-PBE0": 0.24, "HISS": 0.29, "HSE06, relaxed": 0.22}, "least": {"r²SCAN": -1.13, "HSE06": -1.47, "DD-PBE0": -1.94, "HISS": -2.01, "HSE06, relaxed": -1.49}, "most": {"r²SCAN": -0.42, "HSE06": -0.74, "DD-PBE0": -1.15, "HISS": -0.98, "HSE06, relaxed": -0.77}, "HSE06's_mean_by_the_metals": {"In2Ga2": "-1.26 at 3 sites", "InGa2": "-1.08 at 6 sites"}}, "the level (+1/−1) over the valence edge, in eV": {"sites": 15, "mean": {"r²SCAN": 0.72, "HSE06": 1.64, "DD-PBE0": 2.22, "HISS": 2.17, "HSE06, relaxed": 1.67}, "standard_deviation": {"r²SCAN": 0.24, "HSE06": 0.25, "DD-PBE0": 0.25, "HISS": 0.3, "HSE06, relaxed": 0.24}, "least": {"r²SCAN": 0.39, "HSE06": 1.33, "DD-PBE0": 1.88, "HISS": 1.77, "HSE06, relaxed": 1.32}, "most": {"r²SCAN": 1.19, "HSE06": 2.09, "DD-PBE0": 2.69, "HISS": 2.76, "HSE06, relaxed": 2.08}, "HSE06's_mean_by_the_metals": {"In2Ga2": "1.56 at 3 sites", "InGa2": "1.60 at 6 sites"}}, "the level (+1/0) over the valence edge, in eV": {"sites": 16, "mean": {"r²SCAN": 0.77, "HSE06": 1.83, "DD-PBE0": 2.38, "HISS": 2.22, "HSE06, relaxed": 1.86}, "standard_deviation": {"r²SCAN": 0.47, "HSE06": 0.52, "DD-PBE0": 0.54, "HISS": 0.61, "HSE06, relaxed": 0.51}, "least": {"r²SCAN": -0.15, "HSE06": 0.89, "DD-PBE0": 1.43, "HISS": 1.21, "HSE06, relaxed": 0.94}, "most": {"r²SCAN": 1.6, "HSE06": 2.89, "DD-PBE0": 3.49, "HISS": 3.48, "HSE06, relaxed": 2.93}, "HSE06's_mean_by_the_metals": {"In2Ga2": "1.84 at 4 sites", "InGa2": "1.62 at 6 sites"}}, "the level (0/−1) over the valence edge, in eV": {"sites": 15, "mean": {"r²SCAN": 0.68, "HSE06": 1.47, "DD-PBE0": 2.07, "HISS": 2.12, "HSE06, relaxed": 1.49}, "standard_deviation": {"r²SCAN": 0.29, "HSE06": 0.29, "DD-PBE0": 0.3, "HISS": 0.35, "HSE06, relaxed": 0.28}, "least": {"r²SCAN": 0.29, "HSE06": 1.01, "DD-PBE0": 1.59, "HISS": 1.61, "HSE06, relaxed": 1.06}, "most": {"r²SCAN": 1.17, "HSE06": 1.92, "DD-PBE0": 2.54, "HISS": 2.66, "HSE06, relaxed": 1.91}, "HSE06's_mean_by_the_metals": {"In2Ga2": "1.30 at 3 sites", "InGa2": "1.58 at 6 sites"}}, "the correlation energy U, which is the second electron's level less the first's, in eV": {"sites": 15, "mean": {"r²SCAN": -0.08, "HSE06": -0.35, "DD-PBE0": -0.3, "HISS": -0.09, "HSE06, relaxed": -0.36}, "standard_deviation": {"r²SCAN": 0.64, "HSE06": 0.71, "DD-PBE0": 0.74, "HISS": 0.81, "HSE06, relaxed": 0.7}, "least": {"r²SCAN": -1.31, "HSE06": -1.88, "DD-PBE0": -1.89, "HISS": -1.87, "HSE06, relaxed": -1.87}, "most": {"r²SCAN": 1.08, "HSE06": 0.92, "DD-PBE0": 1.0, "HISS": 1.32, "HSE06, relaxed": 0.89}, "HSE06's_mean_by_the_metals": {"In2Ga2": "-0.51 at 3 sites", "InGa2": "-0.05 at 6 sites"}}, "the formation energy at charge +1, in eV": {"sites": 16, "mean": {"r²SCAN": 5.42, "HSE06": 5.57, "DD-PBE0": 6.04, "HISS": 6.22, "HSE06, relaxed": 5.6}, "standard_deviation": {"r²SCAN": 0.5, "HSE06": 0.53, "DD-PBE0": 0.54, "HISS": 0.59, "HSE06, relaxed": 0.52}, "least": {"r²SCAN": 4.61, "HSE06": 4.6, "DD-PBE0": 5.05, "HISS": 5.14, "HSE06, relaxed": 4.65}, "most": {"r²SCAN": 6.34, "HSE06": 6.47, "DD-PBE0": 6.96, "HISS": 7.17, "HSE06, relaxed": 6.48}}, "the formation energy at charge 0, in eV": {"sites": 16, "mean": {"r²SCAN": 4.66, "HSE06": 4.74, "DD-PBE0": 4.75, "HISS": 4.84, "HSE06, relaxed": 4.74}, "standard_deviation": {"r²SCAN": 0.15, "HSE06": 0.17, "DD-PBE0": 0.18, "HISS": 0.21, "HSE06, relaxed": 0.16}, "least": {"r²SCAN": 4.41, "HSE06": 4.49, "DD-PBE0": 4.5, "HISS": 4.6, "HSE06, relaxed": 4.5}, "most": {"r²SCAN": 4.86, "HSE06": 5.03, "DD-PBE0": 5.08, "HISS": 5.31, "HSE06, relaxed": 5.02}, "HSE06's_mean_by_the_metals": {"In2Ga": "4.69 at 5 sites", "InGa2": "4.68 at 7 sites"}}, "the formation energy at charge −1, in eV": {"sites": 15, "mean": {"r²SCAN": 3.81, "HSE06": 3.56, "DD-PBE0": 3.16, "HISS": 3.36, "HSE06, relaxed": 3.52}, "standard_deviation": {"r²SCAN": 0.17, "HSE06": 0.16, "DD-PBE0": 0.17, "HISS": 0.21, "HSE06, relaxed": 0.16}, "least": {"r²SCAN": 3.52, "HSE06": 3.31, "DD-PBE0": 2.89, "HISS": 2.96, "HSE06, relaxed": 3.28}, "most": {"r²SCAN": 4.12, "HSE06": 3.84, "DD-PBE0": 3.44, "HISS": 3.69, "HSE06, relaxed": 3.81}, "HSE06's_mean_by_the_metals": {"In2Ga2": "3.52 at 4 sites", "InGa2Zn": "3.59 at 3 sites"}}, "the energy of filling the same site's vacancy from ½N₂, from charge 0 to −1, with electrons at the conduction edge, in eV": {"sites": 11, "mean": {"r²SCAN": 0.16, "HSE06": 0.11, "DD-PBE0": -0.37, "HISS": -0.52, "HSE06, relaxed": 0.06}, "standard_deviation": {"r²SCAN": 0.61, "HSE06": 0.58, "DD-PBE0": 0.57, "HISS": 0.6, "HSE06, relaxed": 0.59}, "least": {"r²SCAN": -0.62, "HSE06": -0.56, "DD-PBE0": -1.02, "HISS": -1.12, "HSE06, relaxed": -0.64}, "most": {"r²SCAN": 1.02, "HSE06": 0.96, "DD-PBE0": 0.49, "HISS": 0.43, "HSE06, relaxed": 0.94}, "note": "Those that have it needn't be typical."}, "the energy of filling the same site's vacancy from ½N₂, from charge +2 to −1, with electrons at the conduction edge, in eV": {"sites": 11, "mean": {"r²SCAN": 0.21, "HSE06": -0.26, "DD-PBE0": -1.57, "HISS": -1.56, "HSE06, relaxed": -0.38}, "standard_deviation": {"r²SCAN": 0.87, "HSE06": 0.89, "DD-PBE0": 0.91, "HISS": 1.05, "HSE06, relaxed": 0.91}, "least": {"r²SCAN": -0.68, "HSE06": -1.28, "DD-PBE0": -2.67, "HISS": -3.03, "HSE06, relaxed": -1.47}, "most": {"r²SCAN": 1.74, "HSE06": 1.28, "DD-PBE0": -0.01, "HISS": 0.15, "HSE06, relaxed": 1.19}, "note": "Those that have it needn't be typical."}}